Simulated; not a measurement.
{"formula": "Na2SiO2(OH)2·4H2O", "space_group": "P-1", "property": "point defect", "of": {"defect": "Pm on Na's site", "site": ["Na", "2i", 0.129, 0.3133, 0.1612]}, "method": {"name": "r²SCAN+rVV10 supercell at one k-point, searched from several starting structures in PBEsol, corrected for its size, and set against HSE06's band edges, with the 4f electrons of Pm held in the core, as many as Pm³⁺ has", "program": "VASP 6.6.1, with our DFT code for the band edges and the permittivity, and pydefect 0.10.1 for the correction", "known_error": "This sort of defect wasn't checked systematically, but donors' levels deeper than 0.1 eV were 0.4 eV from measured ones on average, and anion vacancies' 0.6 eV; any level at which the 4f shell of Pm gains or loses an electron is missing, and so is any charge that needs one; formation energies were 0.5 eV off for Schottky and Frenkel pairs, nearly all in halides, and a like calculation of neutral oxygen vacancies was 0.8 eV off."}, "notes": ["Charges from +2 to 0 were calculated, in a supercell of 126 atoms whose images lie 9.5 Å apart. There, at one mean-value k-point, away from Γ, VASP relaxed 13 defect structures with PBEsol, and then, with r²SCAN+rVV10, the best at each charge that the defect held. A relaxation stops, often at its first step in the second functional, once it is predicted to gain under 4 meV more in the first or 8 meV in the second, and that gain is counted. One that runs out of steps may have up to 50 meV left. The size correction (after Kumagai and Oba) uses a static permittivity of 4.3 to 5.3 by axis.", "The remaining notes are on the crystal's structure and ground state.", "The gap in r²SCAN+rVV10 is typically 20 to 30% too narrow, by our tests."], "caution": "Some of these results are doubtful; see the notes after them.", "structure": {"cell": {"a": 6.593, "b": 7.843, "c": 8.425, "alpha": 108.71, "beta": 98.05, "gamma": 105.1}, "sites": [["Na", "2i", 0.129, 0.3133, 0.1612], ["Na", "2i", 0.3168, 0.5429, 0.6502], ["H", "2i", 0.0062, 0.8437, 0.2143], ["H", "2i", 0.0703, 0.7697, 0.5797], ["H", "2i", 0.1395, 0.1671, 0.4131], ["H", "2i", 0.1533, 0.469, 0.8915], ["H", "2i", 0.2488, 0.1908, 0.8454], ["H", "2i", 0.2821, 0.9181, 0.4399], ["H", "2i", 0.2912, 0.6869, 0.9879], ["H", "2i", 0.3846, 0.6795, 0.4051], ["H", "2i", 0.422, 0.139, 0.0422], ["H", "2i", 0.4586, 0.68, 0.2385], ["Si", "2i", 0.4699, 0.0359, 0.2667], ["O", "2i", 0.0868, 0.2745, 0.4215], ["O", "2i", 0.1286, 0.2398, 0.8729], ["O", "2i", 0.1722, 0.5959, 0.8868], ["O", "2i", 0.2598, 0.9761, 0.3511], ["O", "2i", 0.3254, 0.8167, 0.5766], ["O", "2i", 0.3847, 0.1541, 0.1551], ["O", "2i", 0.4198, 0.5964, 0.3032], ["O", "2i", 0.4876, 0.1483, 0.857]], "relaxed_in": "r²SCAN+rVV10", "starting_structure": "a calculated one from the Materials Project"}, "values": {"host_band_gap_eV": 6.41, "stable_charges": [2, 0], "further_charges_may_be_stable": true, "transition_levels": [{"charges": "+2/0", "above_valence_band_eV": 3.8, "below_conduction_band_eV": 2.61}], "formation_energy_with_fermi_level_at_valence_band_top_eV": {"+2": -2.92, "+1": 1.74, "0": 4.68}, "formation_energy_with_fermi_level_in_mid_gap_eV": 3.49, "growth_for_these_energies": {"favours_the_defect": "most", "chemical_potentials_from_elements_at_0_K_eV": {"Pm": -7.24, "Na": -2.18}, "in_equilibrium_with": ["H₂ gas at 1000 K and 1 bar", "solid Na₂SiO₃ from the Materials Project", "solid Na₂SiO₂(OH)₂·5H₂O from the Materials Project", "solid Pm(OH)₃ (structure by analogy)", "solid Na₂Si₂O₅ from the Materials Project"]}}, "ground_state": {"method": "r²SCAN+rVV10", "program": "our DFT code", "energy_above_hull_meV_per_atom": 3, "magnetic_order": "none"}, "notes_on_the_results": {"notes": ["Aligned by the mean electrostatic potential, HSE06's valence-band top lies 0.78 eV below r²SCAN+rVV10's, and its conduction-band bottom 0.47 eV above r²SCAN+rVV10's, whose gap is 5.16 eV with the supercell's settings. Unless it is said below, a deep level stays put while those edges move, so its depth changes by that edge's shift.", "The level (+2/0) takes more than one electron at once (negative U), and there the charge +1 lies 0.85 eV higher.", "At a charge of +2, it has 5 O at 2.22 to 2.38 Å and 2 H at 2.76 to 2.87 Å, where Na had 5 O at 2.30 to 2.35 Å and 2 H at 2.72 to 2.76 Å. At a charge of 0, it has 3 H at 2.05 to 2.93 Å and 5 O at 2.20 to 2.43 Å, where Na had 5 O at 2.30 to 2.35 Å and 2 H at 2.72 to 2.76 Å, and one H atom has moved 2.0 Å off its site.", "These energies put the crystal 3 meV per atom above its competing phases of other formulas, which is within the functional's error, so it is taken as level with them, which narrows the chemical potentials' range or fixes them.", "It didn't settle on every site, so a lower one may have been missed. The 4f electrons of Pm are held in the core, so any band edge, level or trapping that they would bring is left out. No run was made at a negative charge, since the search stops where PBEsol shows no level of the defect's own for more electrons, so such a state isn't ruled out.", "H₂ and O₂ are taken as no richer than at 1000 K and 1 bar, and all else is at 0 K. With the Fermi level less than 1.46 eV above the valence-band top its energy is below zero, so it would form until it had pushed the Fermi level back.", "The size correction reaches 1.6 eV, so the energy at a charge of +2 is less sure. Only the nearest neighbours are listed, so longer bonds may be left out. HSE06 often makes so wide a gap too narrow, by a few tenths of an eV or, in the widest, by over 2 eV, so levels may lie further from one edge or both than is given, and one just inside the true gap may be missed. The edges' error also passes into the formation energies of charged states, and of those with a shallow or localised carrier."]}, "run_times": {"this_property": ["Our DFT code, r²SCAN single point, 2 runs (42 atoms): 7 s (36 k-points) and 17 s (120 k-points) on 16 vCPUs (AMD EPYC).", "Our DFT code, r²SCAN single point with band energies, 2 runs (42 atoms, 36 k-points): 11 s (bands at 30 k-points) and 21 s (bands at 145 k-points) on 16 vCPUs (AMD EPYC).", "Our DFT code, HSE06 single point with band energies (42 atoms, 18 k-points, bands at 1 k-point): 1.7 min on 16 vCPUs (AMD EPYC).", "Our DFT code, r²SCAN single point with band energies (42 atoms, 60 k-points, bands at 4 k-points): 26 s on 16 vCPUs (AMD EPYC).", "Our DFT code, r²SCAN DFPT Γ-point phonons, permittivity and Born charges with their ground state (42 atoms, 36 k-points, further k-points of its own for the field's response): 87 s on 16 vCPUs (AMD EPYC).", "pydefect, finite-size charge corrections, 11 runs: 2 to 3 s each on 4 vCPUs, summing to 29 s.", "Its runs, timed or not, include those on the perfect crystal, and any on an element, but not those behind its hull of competing phases."]}}